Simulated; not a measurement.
{"formula": "RbBaBiBr6", "space_group": "P-31c", "property": "relaxed structure and formation energy", "method": {"name": "r²SCAN+rVV10", "program": "dft"}, "notes": ["A learned potential took the relaxation's first steps, and DFT finished it. No distortion of lower symmetry was looked for, except any that an order of spins or orbitals brings, so the crystal may be unstable against one.", "The values with spin–orbit coupling rest on a further run, with no atom moved. All the others leave it out. In our tests on four compounds of Pb, formation energies lay 0.12 eV per atom below measured enthalpies on average without the coupling, and 0.03 below with it.", "The hull is built from a list of measured and predicted phases of these elements, in the same method. Most of those were relaxed by a learned potential and then loosely by DFT, which in a few left the potential's cell as it was.", "Without spin–orbit coupling, which lowers free atoms of Tl, Pb, Bi and Po, the cohesive energy is too high.", "The formation energy is relative to bcc Rb, bcc Ba, rhombohedral Bi and solid Br₂.", "Our list of phases has no other structure of this formula, so none was compared.", "Without spin–orbit coupling, the gap in r²SCAN+rVV10 of a compound of Pb, Bi or Po can be far wider than the real one, as it is in PbTe and Bi₂Te₃.", "With spin–orbit coupling a gap in r²SCAN+rVV10 is usually too narrow, so it needn't be nearer the real one than the gap without."], "structure": {"cell": {"a": 7.99, "c": 13.389}, "sites": [["Rb", "2b", 0, 0, 0], ["Ba", "2c", "1/3", "2/3", 0.25], ["Bi", "2d", "2/3", "1/3", 0.25], ["Br", "12i", 0.0329, 0.3822, 0.626]], "relaxed_in": "r²SCAN+rVV10", "before_relaxation": {"source": "a calculated one from the Alexandria database", "space_group": "P-31c", "cell": {"a": 8.062, "c": 14.507}, "sites": [["Rb", "2b", 0, 0, 0], ["Ba", "2c", "1/3", "2/3", 0.25], ["Bi", "2d", "2/3", "1/3", 0.25], ["Br", "12i", 0.0339, 0.3833, 0.6338]]}}, "values": {"formation_energy_eV_per_atom": -1.616, "energy_above_hull_meV_per_atom": 68, "cohesive_energy_eV_per_atom": 3.23, "band_gap_eV": 4.23, "gap_is_direct": true, "least_direct_gap_eV": 4.23, "density_g_per_cm3": 4.09, "volume_Å3_per_atom": 41.13, "magnetic_order": "none", "formation_energy_with_spin_orbit_eV_per_atom": -1.571, "band_gap_with_spin_orbit_eV": 3.04, "least_direct_gap_with_spin_orbit_eV": 3.04, "dimensions_of_bonding": 3, "is_polar": false, "nearest_neighbours_Å": {"Bi–Br": 2.87, "Ba–Br": 3.21, "Rb–Br": 3.38}, "neighbours": {"Rb": "6 Br at 3.38 Å [RbBr₆ octahedron, angles 83 to 97°]", "Ba": "6 Br at 3.21 Å [BaBr₆ octahedron, angles 76 to 96°]", "Bi": "6 Br at 2.87 Å [BiBr₆ octahedron, angles 87 to 93°]", "Br": "1 Bi at 2.87 Å, 1 Ba at 3.21 Å and 1 Rb at 3.38 Å"}, "lowest_mixture_of_other_formulas": [{"formula": "Rb3Bi2Br9", "space_group": "P2_1/c", "share_of_atoms": 0.518, "formation_energy_eV_per_atom": -1.372, "structure_is_from": "the Materials Project"}, {"formula": "BaBr2", "space_group": "Pnma", "share_of_atoms": 0.333, "formation_energy_eV_per_atom": -2.556, "structure_is_from": "the Materials Project"}, {"formula": "BiBr3", "space_group": "C2/m", "share_of_atoms": 0.148, "formation_energy_eV_per_atom": -0.814, "structure_is_from": "the Materials Project"}], "energy_above_that_mixture_meV_per_atom": 68}, "notes_on_the_results": {"notes": ["Through its 6 Br, Ba shares edges with 3 Bi. Through its 6 Br, Bi shares edges with 3 Ba. That count leaves out Rb.", "No moments survive from a start with parallel spins.", "The band gap is direct, at M."], "on_the_method": {"known_error": "On compounds with a large volume per atom in our tests, it missed measured formation enthalpies by 0.06 eV per atom and volumes by 1.7% on average. Its competing phases and elements may have used any of our builds. Put on one zero, their energies agreed within 0.13 meV per atom in nine of ten, but about one magnetic run in fifty ended in another state."}}, "run_times": {"relaxation_and_ground_state": ["The learned potential PET-MAD, first guess at the structure, which DFT may not use (18 atoms): 10 s on 4 vCPUs (AMD EPYC).", "r²SCAN+rVV10 single point, 2 runs (18 atoms): 19 s (12 k-points) and 33 s (18 k-points, spin-polarised) on 4 vCPUs (Intel Xeon).", "r²SCAN+rVV10 relaxation, 3 runs (18 atoms): from 9 s (18 k-points, 7 steps) to 14 s (75 k-points, 2 steps) on 16 vCPUs, summing to 32 s.", "r²SCAN+rVV10 single point with band energies, 2 runs (18 atoms, 18 k-points): 14 s (bands at 30 k-points) and 14 s (bands at 23 k-points) on 16 vCPUs (Intel Xeon).", "r²SCAN+rVV10 single point with band energies (18 atoms, 18 k-points, bands at 6 k-points): 30 s on 4 vCPUs (Intel Xeon).", "r²SCAN+rVV10+SOC single point with band energies, 2 runs (18 atoms, 12 k-points): 18 s (bands at 10 k-points) and 35 s (with a search for the band edges over many further k-points) on 16 vCPUs (Intel Xeon).", "Together these used 36 vCPU-minutes."]}}